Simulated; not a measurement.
{"formula": "FeZrF6", "space_group": "P-1", "property": "infrared spectrum", "method": {"name": "r²SCAN+U (U = 2.5 eV on Fe), from the harmonic vibrations at Γ and the Born charges, with those charges from Berry phases, and with the electronic permittivity in HSE06", "program": "dft", "known_error": "In our tests of r²SCAN on 200 measured infrared and Raman lines of 41 crystals, half of the frequencies were within 1.6% and nine in ten within 7%, soft ones worst, but no intensity was compared with a measurement; none of those tests was on a magnet."}, "notes": ["In our tests HSE06's electronic permittivity was 5% below the measured one in MnO, and 7 to 25% below PBEsol+U's in four oxides.", "By symmetry, the optical modes are 9Ag, seen in Raman spectra alone; and 12Au, seen in infrared spectra alone.", "Only a few kinds of bond are examined in naming a mode's motion, so it may also stretch others.", "The lines are at their harmonic, transverse frequencies. Stability away from Γ wasn't calculated. Intensities are areas, averaged over directions and for a mole of the formula as it's written. A relative one has the largest as 100, and is null where symmetry forbids the line. Only the main shares of the kinetic energy are given.", "The remaining notes are on the crystal's structure and ground state.", "In our tests on five chlorides and bromides, the gap in r²SCAN with a U was up to 1.5 eV too narrow. We have tested no fluoride, whose gap may be several eV too narrow.", "r²SCAN+U can choose the wrong magnetic order, or give one to a crystal that really has none.", "With a U, an order of the d orbitals can distort a crystal far more than it really does."], "caution": "Some of these results are doubtful; see the notes after them.", "structure": {"cell": {"a": 5.452, "b": 5.506, "c": 5.688, "alpha": 90.55, "beta": 118.15, "gamma": 119.57}, "sites": [["Fe", "1a", 0, 0, 0], ["Zr", "1g", 0, 0.5, 0.5], ["F", "2i", 0.0839, 0.8356, 0.7477], ["F", "2i", 0.0937, 0.7473, 0.2574], ["F", "2i", 0.4908, 0.6544, 0.745]], "relaxed_in": "r²SCAN+U (U = 2.5 eV on Fe)", "starting_structure": "a calculated one from the Materials Project"}, "values": {"infrared_active_lines": 12, "strongest_line_cm-1": 500, "its_intensity_km_per_mol": 760, "total_intensity_km_per_mol": 2959, "highest_polar_longitudinal_frequency_cm-1": 644, "lines": [{"frequency_cm-1": 74, "symmetry": "Ag", "relative_intensity": null, "raman_active": true, "kinetic_energy": "F 100%"}, {"frequency_cm-1": 75, "symmetry": "Ag", "relative_intensity": null, "raman_active": true, "kinetic_energy": "F 100%"}, {"frequency_cm-1": 122, "symmetry": "Au", "relative_intensity": 0, "raman_active": false, "kinetic_energy": "F 97%"}, {"frequency_cm-1": 132, "symmetry": "Au", "relative_intensity": 5, "raman_active": false, "kinetic_energy": "F 95%"}, {"frequency_cm-1": 147, "symmetry": "Ag", "relative_intensity": null, "raman_active": true, "kinetic_energy": "F 100%"}, {"frequency_cm-1": 147, "symmetry": "Au", "relative_intensity": 0, "raman_active": false, "kinetic_energy": "F 87%"}, {"frequency_cm-1": 162, "symmetry": "Au", "relative_intensity": 23, "raman_active": false, "kinetic_energy": "F 60%, Fe 22%, Zr 18%"}, {"frequency_cm-1": 180, "symmetry": "Au", "relative_intensity": 20, "raman_active": false, "kinetic_energy": "F 54%, Fe 27%, Zr 19%"}, {"frequency_cm-1": 183, "symmetry": "Au", "relative_intensity": 25, "raman_active": false, "kinetic_energy": "F 66%, Fe 18%, Zr 15%"}, {"frequency_cm-1": 225, "symmetry": "Ag", "relative_intensity": null, "raman_active": true, "kinetic_energy": "F 100%"}, {"frequency_cm-1": 230, "symmetry": "Ag", "relative_intensity": null, "raman_active": true, "kinetic_energy": "F 100%"}, {"frequency_cm-1": 242, "symmetry": "Ag", "relative_intensity": null, "raman_active": true, "kinetic_energy": "F 100%"}, {"frequency_cm-1": 282, "symmetry": "Au", "relative_intensity": 10, "raman_active": false, "kinetic_energy": "Fe 49%, F 26%, Zr 25%", "motion": "stretches Fe–F"}, {"frequency_cm-1": 285, "symmetry": "Au", "relative_intensity": 6, "raman_active": false, "kinetic_energy": "Fe 51%, Zr 25%, F 24%", "motion": "stretches Fe–F"}, {"frequency_cm-1": 310, "symmetry": "Au", "relative_intensity": 6, "raman_active": false, "kinetic_energy": "Fe 51%, Zr 29%, F 20%", "motion": "stretches Fe–F"}, {"frequency_cm-1": 440, "symmetry": "Ag", "relative_intensity": null, "raman_active": true, "kinetic_energy": "F 100%", "motion": "stretches Zr–F and Fe–F"}, {"frequency_cm-1": 480, "symmetry": "Ag", "relative_intensity": null, "raman_active": true, "kinetic_energy": "F 100%", "motion": "stretches Zr–F and Fe–F"}, {"frequency_cm-1": 485, "symmetry": "Au", "relative_intensity": 98, "raman_active": false, "kinetic_energy": "F 83%, Zr 16%", "motion": "stretches Zr–F"}, {"frequency_cm-1": 498, "symmetry": "Au", "relative_intensity": 94, "raman_active": false, "kinetic_energy": "F 80%, Zr 20%", "motion": "stretches Zr–F"}, {"frequency_cm-1": 500, "symmetry": "Au", "relative_intensity": 100, "raman_active": false, "kinetic_energy": "F 79%, Zr 21%", "motion": "stretches Zr–F"}, {"frequency_cm-1": 634, "symmetry": "Ag", "relative_intensity": null, "raman_active": true, "kinetic_energy": "F 100%", "motion": "stretches Zr–F and Fe–F"}]}, "ground_state": {"method": "r²SCAN+U", "program": "dft", "energy_above_hull_meV_per_atom": 20, "magnetic_order": "antiferromagnetic"}, "notes_on_the_results": {"notes": ["The second strongest line, at 485 cm⁻¹, is 98% as strong as the strongest, so a small error could make them change places.", "The Born charges, as means over directions and each element's atoms, are 2.49 for Fe, 4.73 for Zr and −1.20 for F. A line's dipole needn't follow from the mean Born charges, since their principal values run from −2.35 to −0.61 for F.", "The remaining notes are on the crystal's structure and ground state.", "The crystal's relaxation began in space group R-3 with 8 atoms in the primitive cell, and didn't keep that symmetry."]}, "run_times": {"this_property": ["r²SCAN+U finite-difference Γ-point phonons with their ground state (16 atoms, 40 k-points, spin-polarised): 28 min on 16 vCPUs (AMD EPYC).", "r²SCAN+U single point with Berry-phase polarisation, 25 runs (16 atoms, 60 k-points, spin-polarised): 42 s to 2.1 min each on 16 vCPUs (AMD EPYC), summing to 37 min.", "HSE06 single point (16 atoms, 12 k-points, spin-polarised): 4.3 min on 16 vCPUs (AMD EPYC).", "HSE06 DFPT permittivity and Born charges with their ground state (16 atoms, 12 k-points, spin-polarised): 10 min on 16 vCPUs (AMD EPYC).", "Together these used 21 vCPU-hours."]}}